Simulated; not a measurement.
{"formula": "YRu2", "space_group": "P6_3/mmc", "property": "pair of antisites", "of": {"defect": "Ru and Y on each other's sites", "charge": 0}, "method": {"name": "r²SCAN supercell, relaxed in a fixed cell", "program": "dft", "known_error": "It wasn't checked against measurement; in our tests larger cells changed it by up to 0.52 eV, and may change it by more where the two atoms aren't neighbours or leave their sites."}, "notes": ["Two nearby atoms of unlike elements, from among Ru and Y, were exchanged in a ferromagnetic supercell of 48 atoms that repeats every 10.4 Å, and all atoms were relaxed in the fixed cell.", "An element's sites are numbered in the order in which the structure lists them."], "caution": "The crystal's structure or ground state is in some doubt; see the notes after the results.", "structure": {"cell": {"a": 5.223, "c": 8.951}, "sites": [["Y", "4f", "1/3", "2/3", 0.0677], ["Ru", "2a", 0, 0, 0], ["Ru", "6h", 0.8296, 0.6592, 0.25]], "relaxed_in": "r²SCAN", "starting_structure": "a calculated one from the Materials Project"}, "values": {"energy_to_exchange_two_nearby_atoms_eV": 3.15}, "ground_state": {"method": "r²SCAN", "program": "dft", "energy_above_hull_meV_per_atom": 0, "magnetic_order": "ferromagnetic", "kind_of_order_is_decided_in_this_method": false}, "notes_on_the_results": {"notes": ["The cheapest pair is Ru2–Y (3.08 Å), whose exchange takes 3.15 eV.", "The mean distance to the atoms that were nearest to each site goes from 2.65 to 2.76 Å with Y on Ru2's site (6 Ru, which end at 2.63 to 2.95 Å) and from 3.15 to 3.13 Å with Ru on Y's site (5 Y and 11 Ru, which end at 2.61 to 3.77 Å). Those atoms are each site's nearest before the swap, and needn't be so afterwards. The distances that shorten by 0.4 Å or more, to under 3.6 Å, are 1 Ru–Y from 3.25 to 2.84 Å and 1 Ru–Ru from 3.08 to 2.61 Å.", "A learned potential (PET-OMat) gave DFT its first guesses, and found no other low minimum by pushing the atoms around this pair, leaving aside any in which it goes back. Also relaxed: Ru1–Y (3.08 Å), 0.15 eV higher; Ru2–Y (3.20 Å), 0.28 eV higher. That comparison is only on the relaxation's coarser k-points.", "The remaining notes are on the crystal's structure and ground state.", "Learned potentials relaxed some other structures of this formula and put them higher, and DFT didn't calculate them, so one may still be lower.", "The magnetic order is undecided, since the lowest states are too close to rank with confidence. DFT often gives a metal weak moments that the real one lacks, so this one's may not be real."]}, "run_times": {"this_property": ["The learned potential PET-OMat, relaxations of a supercell with an antisite pair (48 atoms, 3 defect positions): 23 s on 16 vCPUs (AMD EPYC).", "r²SCAN relaxation in a fixed cell, 8 runs (48 atoms, 3×3×3 k-mesh, spin-polarised): from 5.0 min (4 steps) to 11 min (9 steps) on 16 vCPUs (AMD EPYC), summing to 56 min.", "r²SCAN single point, 15 runs: from 43 s (12 atoms, 864 k-points, spin-polarised) to 14 min (48 atoms, 3×3×3 k-mesh, spin-polarised) on 16 vCPUs (AMD EPYC), summing to 61 min.", "r²SCAN single point, 2 runs (12 atoms, 108 k-points, spin-polarised): 26 to 28 s each on 4 vCPUs (AMD EPYC).", "Together these used 31 vCPU-hours.", "Its runs, timed or not, include those on the perfect crystal."]}}